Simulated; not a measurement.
{"formula": "Rb2NpPuSe4", "space_group": "P2/m", "property": "relaxed structure and formation energy", "method": {"name": "r²SCAN+rVV10", "program": "dft", "known_error": "On compounds of Pa to Cm in our tests, with or without rVV10, it missed over 50 measured formation enthalpies by 0.07 to 0.08 eV per atom and 147 volumes by 2.2% on average."}, "notes": ["A learned potential took the relaxation's first steps, and DFT finished it. No distortion of lower symmetry was looked for, except any that an order of spins or orbitals brings, so the crystal may be unstable against one.", "The values with spin–orbit coupling rest on a further run, with no atom moved and the spins started along c. All the others leave it out. With Pa to Cm we haven't tested the coupling's effect on the formation energy against measurement, and it can differ much between functionals and between programs.", "The hull is built from a list of measured and predicted phases of these elements, in the same method. Most of those were relaxed by a learned potential and then loosely by DFT, which in a few left the potential's cell as it was.", "In our tests the cohesive energies of Th to Cm missed by up to 1 eV per atom.", "The density takes Pu's mass number as 244.", "A label such as Rb1 counts that element's sites, in the structure's order.", "The formation energy is relative to bcc Rb, α-Np, distorted δ-Pu (not its usual form, antiferromagnetic in r²SCAN+rVV10, unlike the real metal) and trigonal Se.", "Our list of phases has no other structure of this formula, so none was compared.", "A partly filled 5f shell has several states in r²SCAN, and a calculation can end in one that is up to 0.1 eV per atom above the lowest, with another gap and another ranking of the magnetic orders.", "The moments on neptunium and plutonium are the spins alone, without the orbital moment, which opposes the spin and is usually as large or larger. The real moments on neptunium and plutonium, and their order, may be quite different, or they may vanish. With five 5f electrons plutonium's real moment is about 1 μB at most, and with six it is zero, so a larger spin here doesn't mean a larger real moment.", "Neptunium and plutonium have no stable isotopes, so this crystal is radioactive.", "r²SCAN+rVV10 can choose the wrong magnetic order, or give one to a crystal that really has none."], "caution": "Some of these results are doubtful; see the notes after them.", "values": {"formation_energy_eV_per_atom": -1.815, "energy_above_hull_meV_per_atom": 0, "cohesive_energy_eV_per_atom": 4.45, "band_gap_eV": 0.31, "gap_is_direct": false, "least_direct_gap_eV": 0.5, "density_g_per_cm3": 6.3, "volume_Å3_per_atom": 31.89, "magnetic_order": "ferromagnetic", "kind_of_order_is_decided_in_this_method": null, "net_moment_μB_per_formula_unit": 9.0, "formation_energy_with_spin_orbit_eV_per_atom": -1.778, "band_gap_with_spin_orbit_eV": 0.29, "dimensions_of_bonding": 3, "is_polar": false, "nearest_neighbours_Å": {"Np–Se": 2.95, "Pu–Se": 2.95, "Rb–Se": 3.43}, "neighbours": {"Rb1": "6 Se (2 at 3.43 and 4 at 3.44 Å) [RbSe₆ octahedron, angles 78 to 102°]", "Rb2": "6 Se at 3.43 Å [RbSe₆ octahedron, angles 78 to 102°]", "Np": "6 Se (2 at 2.95 and 4 at 2.96 Å) [NpSe₆ octahedron, angles 85 to 95°]", "Pu": "6 Se at 2.95 Å [PuSe₆ octahedron, angles 85 to 95°]", "Se1": "1 Pu at 2.95 Å, 2 Np at 2.96 Å and 3 Rb at 3.43 Å", "Se2": "1 Np at 2.95 Å, 2 Pu at 2.95 Å and 3 Rb (1 at 3.43 and 2 at 3.44 Å)"}, "lowest_mixture_of_other_formulas": [{"formula": "RbNpSe2", "space_group": "R-3m", "share_of_atoms": 0.5, "formation_energy_eV_per_atom": -1.794, "structure_is_from": "Alexandria"}, {"formula": "RbPuSe2", "space_group": "R-3m", "share_of_atoms": 0.5, "formation_energy_eV_per_atom": -1.82, "structure_is_by_analogy": true}], "energy_above_that_mixture_meV_per_atom": -7}, "structure": {"cell": {"a": 7.46, "b": 4.345, "c": 8.261, "beta": 107.7}, "sites": [["Rb", "1a", 0, 0, 0], ["Rb", "1e", 0.5, 0.5, 0], ["Np", "1f", 0, 0.5, 0.5], ["Pu", "1g", 0.5, 0, 0.5], ["Se", "2m", 0.2339, 0, 0.7006], ["Se", "2n", 0.2674, 0.5, 0.3002]], "relaxed_in": "r²SCAN+rVV10", "before_relaxation": {"source": "a calculated one from the Alexandria database", "space_group": "P2/m", "cell": {"a": 7.457, "b": 4.305, "c": 8.342, "beta": 107.34}, "sites": [["Rb", "1a", 0, 0, 0], ["Rb", "1e", 0.5, 0.5, 0], ["Np", "1f", 0, 0.5, 0.5], ["Pu", "1g", 0.5, 0, 0.5], ["Se", "2m", 0.2283, 0, 0.6946], ["Se", "2n", 0.2651, 0.5, 0.3052]]}}, "notes_on_the_results": {"notes": ["Through its 6 Se, Np shares edges with 2 Np and 4 Pu. Through its 6 Se, Pu shares edges with 4 Np and 2 Pu. That count leaves out Rb.", "The gap depends on the magnetic order: on the k-points of the final runs in r²SCAN+rVV10, an order with opposed spins at +15.1 meV per Np or Pu atom has a gap about 0.5 eV wider than the given order's.", "The band gap is indirect, from Γ to the zone-boundary point k = (0, 0.5, 0.5). Both edges of the gap belong to the majority spin. The least direct gap within one spin lies at the zone-boundary point k = (0.5, 0.5, −0.5). r²SCAN puts the filled 5f levels of neptunium and plutonium too high and the empty ones too low, so the real gap may be much wider than r²SCAN's. Here k is in the reciprocal axes of the conventional cell.", "Spin–orbit coupling changes the gap by at most a third, and on average narrows the direct gaps by under a third of the least one, so the bands are taken not to be inverted by it.", "A run with spin–orbit coupling can settle in several states, so it was started both afresh and from the saved density of a run without the coupling. The start from the density gives the values with the coupling, since it ended 99 meV per Np or Pu atom below the fresh start, which had no gap, or one under 0.05 eV. These starts can't rule out a still lower state. Each run that read the density was on the DFT code, and its time includes a repeat of the run that saved it."]}, "run_times": {"relaxation_and_ground_state": ["The learned potential PET-OMat, first guess at the structure, which DFT may not use (8 atoms): 19 s on 4 vCPUs (AMD EPYC).", "r²SCAN+rVV10 single point, 5 runs (8 atoms, spin-polarised): from 1.9 min (80 k-points, light settings) to 6.8 min (36 k-points) on 4 vCPUs (Intel Xeon), summing to 17 min.", "r²SCAN+rVV10 single point, 13 runs (spin-polarised): from 23 s (8 atoms, 96 k-points, light settings) to 6.7 min (32 atoms, 24 k-points, light settings) on 16 vCPUs, summing to 43 min.", "r²SCAN+rVV10 relaxation, with its SCF unconverged (8 atoms, 80 k-points, spin-polarised): 2.6 min on 16 vCPUs (Intel Xeon).", "r²SCAN+rVV10 relaxation (8 atoms, 80 k-points, spin-polarised, 5 steps): 3.4 min on 16 vCPUs (AMD EPYC).", "r²SCAN+rVV10 relaxation (16 atoms, 80 k-points, spin-polarised, 4 steps): 29 min on 32 vCPUs (Intel Xeon).", "r²SCAN+rVV10 single point with band energies, 2 runs (8 atoms, 160 k-points, spin-polarised): 2.1 min (bands at 53 k-points) and 3.0 min (bands at 162 k-points) on 16 vCPUs (AMD EPYC).", "r²SCAN+rVV10 single point with band energies (8 atoms, 50 k-points, bands at 15 k-points, spin-polarised): 13 min on 4 vCPUs (Intel Xeon).", "r²SCAN+rVV10+SOC single point with band energies (8 atoms, 50 k-points, bands at 15 k-points): 3.8 min on 16 vCPUs (AMD EPYC).", "r²SCAN+rVV10+SOC single point with band energies, 2 runs (8 atoms, 50 k-points): 14 min (bands at 15 k-points) and 34 min (with a search for the band edges over many further k-points) on 4 vCPUs (Intel Xeon).", "Together these used 36 vCPU-hours."]}}